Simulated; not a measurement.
{"formula": "AgAu6Ge", "space_group": "P4/mmm", "property": "orbital make-up of the electronic states", "method": {"name": "r²SCAN, with Löwdin's projections of the states", "program": "our DFT code", "known_error": "In our tests on 61 crystals, our DFT code and VASP agreed within 0.05 eV on a centre and 1 point on a share nine times in ten, but another choice of orbitals often changes a share by 10 to 60% of itself, and typically moves a centre by 0.1 eV, or by 0.3 for an early metal's d and 0.7 for a metal's p."}, "notes": ["Our DFT code projects the states on free atoms' orbitals, made orthogonal by Löwdin's method, and our own script averages over energy, so counts and shares are approximate.", "A shell's centre is the mean energy of the middle 80% of its filled states, over all its element's atoms, and its marks are the means around their 10% and 90% points. Its count includes its share of the bonds, so a formally empty shell has one too.", "Energies are from the Fermi level, and states are counted down to −12 eV, or −17 for Ge 4s and Ge 4p. A shell may have gaps between its marks, so its centre is a mean and needn't be a level. Weight in a distant band can pull a mark far out, and the centre too.", "Densities of states are of both spins, and are converged to about 5%, except beside narrow peaks and in dips. Those at the Fermi level are averaged over about 0.1 eV, so beside a steep edge they take in its tail.", "These states are calculated without spin–orbit coupling, which would split Au 5d."], "caution": "Some of these results are doubtful; see the notes after them.", "values": {"filled_shells": {"Ag 4d": {"electrons_per_atom": 9.9, "centre_eV": -4.55, "lower_mark_eV": -6.3, "upper_mark_eV": -2.8}, "Au 5d": {"electrons_per_atom": 9.7, "centre_eV": -4.36, "lower_mark_eV": -6.3, "upper_mark_eV": -2.5}, "Ge 4s": {"electrons_per_atom": 1.8, "centre_eV": -7.94, "lower_mark_eV": -10.6, "upper_mark_eV": -1.6}, "Ge 4p": {"electrons_per_atom": 2.8, "centre_eV": -4.07, "lower_mark_eV": -7.2, "upper_mark_eV": -0.4}}, "states_at_the_fermi_level_per_eV_per_atom": 0.31, "mean_states_per_eV_per_atom_in_ranges_from_the_fermi_level": {"−1.5 to 0 eV": 0.31, "−0.3 to 0 eV": 0.35, "0 to 0.3 eV": 0.33, "0 to 1.5 eV": 0.28}, "shares_at_the_fermi_level_percent": {"Au 5d": 24, "Ge 4p": 22, "Ge 4s": 4, "Ag 4d": 2, "the rest": 49}, "states_at_the_fermi_level_per_eV_per_atom_of_its_element": {"Ag 4d": 0.041, "Au 5d": 0.099, "Ge 4s": 0.089, "Ge 4p": 0.54}}, "structure": {"cell": {"a": 4.111, "c": 8.338}, "sites": [["Ag", "1a", 0, 0, 0], ["Au", "1c", 0.5, 0.5, 0], ["Au", "1d", 0.5, 0.5, 0.5], ["Au", "4i", 0, 0.5, 0.2485], ["Ge", "1b", 0, 0, 0.5]], "relaxed_in": "r²SCAN", "starting_structure": "a calculated one from the Alexandria database"}, "ground_state": {"method": "r²SCAN", "program": "our DFT code", "energy_above_hull_meV_per_atom": 92, "magnetic_order": "none"}, "notes_on_the_results": {"notes": ["Within 1.5 eV of the Fermi level the density of states, per eV and atom and averaged over about 0.1 eV, is highest (0.48) at −0.40 eV. Within 1.5 eV of the Fermi level it is lowest (0.17) at −1.15 eV.", "The rest of the states lies in shells that aren't named, such as most elements' outer s, or in no orbital, as between the atoms. At the Fermi level it is so large that the named shells are a poor description. Most metals' empty p shells aren't projected on, so their neighbours' counts and shares take in part of that weight."]}, "run_times": {"this_property": ["Our DFT code, r²SCAN single point with density of states (8 atoms, 405 k-points, 2,048-point k-mesh for the density of states): 18 s on 16 vCPUs (AMD EPYC)."]}}